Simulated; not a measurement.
{"formula": "Sr2MnPtO6", "space_group": "I4/m", "property": "relaxed structure and formation energy", "method": {"name": "r²SCAN+U (U = 1.7 eV on Mn)", "program": "our DFT code", "known_error": "On oxides and halides with a U in our tests, it missed measured formation enthalpies by 0.03 eV per atom and volumes by 1% on average. Its competing phases and elements may have used any of our builds. Put on one zero, their energies agreed within 0.13 meV per atom in nine of ten, but about one magnetic run in fifty ended in another state."}, "notes": ["A learned potential took the relaxation's first steps, and DFT finished it. No distortion of lower symmetry was looked for, except any that an order of spins or orbitals brings, so the crystal may be unstable against one.", "The values with spin–orbit coupling rest on a further run, with no atom moved and the spins started along c. All the others leave it out. In our tests on six compounds, our DFT code and VASP differed by 0.01 eV per atom on average in the coupling's effect on the formation energy.", "The hull is built from a list of measured and predicted phases of these elements, in the same method. Most of those were relaxed by a learned potential and then loosely by DFT, which in a few left the potential's cell as it was.", "The energies of the metals with a U, and of O₂, F₂ and Cl₂, each have a shift that is fitted to measured formation enthalpies.", "The states at the Fermi level are averaged over about 0.1 eV.", "A label such as O1 counts that element's sites, in the structure's order.", "The formation energy is relative to fcc Sr (ferromagnetic in r²SCAN, unlike the real metal; the moments lower that metal by about 8 meV per Sr atom), Mn's fitted energy, fcc Pt and O₂'s fitted energy.", "Our list of phases has no other structure of this formula, so none was compared.", "r²SCAN+U can choose the wrong magnetic order, or give one to a crystal that really has none."], "caution": "Some of these results are doubtful; see the notes after them.", "values": {"formation_energy_eV_per_atom": -2.112, "energy_above_hull_meV_per_atom": 68, "band_gap_eV": 0.0, "states_at_fermi_level_per_eV_per_atom": 0.29, "unenhanced_sommerfeld_coefficient_mJ_per_K2_per_mol_of_atoms": 0.68, "density_g_per_cm3": 7.31, "volume_Å3_per_atom": 11.84, "magnetic_order": "ferromagnetic", "kind_of_order_is_decided_in_this_method": false, "net_moment_μB_per_formula_unit": 3.39, "formation_energy_with_spin_orbit_eV_per_atom": -2.128, "band_gap_with_spin_orbit_eV": 0.0, "states_at_fermi_level_with_spin_orbit_per_eV_per_atom": 0.32, "dimensions_of_bonding": 3, "is_polar": false, "nearest_neighbours_Å": {"Mn–O": 1.91, "Pt–O": 2.0, "Sr–O": 2.53}, "neighbours": {"Sr": "12 O (4 at 2.53, 4 at 2.72 and 4 at 3.05 Å) [distorted SrO₁₂ cuboctahedron]", "Mn": "6 O (4 at 1.91 and 2 at 1.98 Å) [MnO₆ octahedron]", "Pt": "6 O (4 at 2.00 and 2 at 2.03 Å) [PtO₆ octahedron]", "O1": "1 Mn at 1.98 Å, 1 Pt at 2.03 Å (Mn–O–Pt 180°) and 4 Sr at 2.72 Å", "O2": "1 Mn at 1.91 Å, 1 Pt at 2.00 Å (Mn–O–Pt 158°) and 4 Sr (2 at 2.53 and 2 at 3.05 Å)"}, "shortest_distances_of_other_pairs_Å": {"Sr–Mn": 3.38, "Sr–Pt": 3.38, "Sr–Sr": 3.84, "Mn–Pt": 3.84}, "lowest_mixture_of_other_formulas": [{"formula": "SrMnO3", "space_group": "C222_1", "share_of_atoms": 0.5, "formation_energy_eV_per_atom": -2.551, "structure_is_from": "the Materials Project"}, {"formula": "SrPtO3", "space_group": "Cmcm", "share_of_atoms": 0.5, "formation_energy_eV_per_atom": -1.81, "structure_is_by_analogy": true}], "energy_above_that_mixture_meV_per_atom": 68}, "structure": {"cell": {"a": 5.433, "c": 8.023}, "sites": [["Sr", "4d", 0, 0.5, 0.25], ["Mn", "2a", 0, 0, 0], ["Pt", "2b", 0, 0, 0.5], ["O", "4e", 0, 0, 0.2469], ["O", "8h", 0.1943, 0.2934, 0]], "relaxed_in": "r²SCAN+U (U = 1.7 eV on Mn)", "before_relaxation": {"source": "a calculated one from the Alexandria database", "space_group": "I4/m", "cell": {"a": 5.474, "c": 8.404}, "sites": [["Sr", "4d", 0, 0.5, 0.25], ["Mn", "2a", 0, 0, 0], ["Pt", "2b", 0, 0, 0.5], ["O", "4e", 0, 0, 0.2572], ["O", "8h", 0.1884, 0.3038, 0]]}}, "notes_on_the_results": {"notes": ["Through its 12 O, Sr shares faces with 6 Sr, 4 Mn and 4 Pt, and corners with 12 Sr. Through its 6 O, Mn shares faces with 8 Sr, and corners with 6 Pt. Through its 6 O, Pt shares faces with 8 Sr, and corners with 6 Mn.", "The magnetic order is undecided, since the lowest states are too close to rank with confidence.", "Occupations of the d shells' natural orbitals, out of 1 for each spin, with U = 1.7 eV on Mn: Mn, majority 1.00 × 2, 0.99, 0.62, 0.50 and minority 0.27, 0.23, 0.14 × 2, 0.13.", "The electrons with a U may settle in several states, and this is the lowest that a search found in this cell.", "It has no gap, as the valence and conduction bands overlap, by at least 0.52 eV.", "With spin–orbit coupling it has no gap, as the valence and conduction bands, of both spins together, overlap by at least 0.34 eV. Without it there is none, as they overlap by at least 0.52 eV. The two overlaps come from different k-points, so a change in them needn't all be the coupling's.", "The crystal comes out as a metal with its U, which suits insulators: a U favours moments, and an order of charges or orbitals that would open a gap can be missed."]}, "run_times": {"relaxation_and_ground_state": ["The learned potential PET-OMat, first guess at the structure, which DFT may not use (10 atoms): 8 s on 4 vCPUs (Intel Xeon).", "Our DFT code, r²SCAN+U single point, 17 runs (spin-polarised): from 6 s (10 atoms, 4×4×4 k-mesh, light settings) to 43 s (10 atoms, 144 k-points, light settings) on 4 vCPUs (AMD EPYC), summing to 3.6 min.", "Our DFT code, r²SCAN+U single point, 6 runs (spin-polarised): from 7 s (20 atoms, 72 k-points, light settings) to 27 s (10 atoms, 784 k-points) on 16 vCPUs, summing to 98 s.", "Our DFT code, r²SCAN+U search for the lowest filling of the orbitals, 2 runs (10 atoms, 3×3×3 k-mesh, spin-polarised, light settings): 5 to 7 s each on 4 vCPUs (AMD EPYC).", "Our DFT code, r²SCAN+U relaxation, 3 runs (spin-polarised): from 15 s (10 atoms, 300 k-points, 9 steps) to 27 s (20 atoms, 150 k-points, 10 steps) on 16 vCPUs, summing to 67 s.", "Our DFT code, r²SCAN+U single point (10 atoms, 144 k-points, light settings): 7 s on 4 vCPUs (AMD EPYC).", "Our DFT code, r²SCAN+U single point with band energies, 4 runs (10 atoms, 784 k-points, spin-polarised): from 12 s (bands at 34 k-points) to 50 s (bands at 934 k-points) on 16 vCPUs (AMD EPYC), summing to 90 s.", "Our DFT code, r²SCAN+U single point with density of states (10 atoms, 6×6×6 k-mesh, 12×12×12 k-mesh for the density of states, spin-polarised): 12 s on 16 vCPUs (AMD EPYC).", "Our DFT code, r²SCAN+U+SOC single point with density of states (10 atoms, 6×6×6 k-mesh, 12×12×12 k-mesh for the density of states): 30 s on 16 vCPUs (AMD EPYC).", "Our DFT code, r²SCAN+U+SOC single point with band energies (10 atoms, 6×6×6 k-mesh, bands at 15 k-points): 15 s on 16 vCPUs (AMD EPYC).", "Together these used 1.7 vCPU-hours."]}}